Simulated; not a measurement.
{"material": "amorphous Ca₀.₉Si₀.₁O₁.₁ on 4H-SiC", "family": "amorphous insulators on GaN and silicon carbide", "design": {"channel": "4H-SiC", "host": "Ca", "guest": "Si", "share": 0.1, "nitrogen": 0}, "what": "one periodic stack of amorphous Ca₀.₉Si₀.₁O₁.₁ and 4H-SiC(0001), with two interfaces", "formula": "Ca45C120H24O67Si125", "method": "Quenched from the melt with the learned potential PET-MAD, and partly relaxed in r²SCAN with the channel's inner planes held. The barriers use this stack's line-up, HSE06 edges for the channel, and dielectric-dependent PBE0 edges for the vibrating glass. The channel is two mirrored halves, whose backs are capped with hydrogen and face each other across a gap.", "check_against_measurements": {"summary": "Barriers for holes were compared with 18 photoemission values from three groups, mostly of simple oxides on GaN. A change of insulator within one group's values was 0.63 eV off, against 1.03 eV for predicting no change, but among the metal oxides alone it was hardly better than predicting no change. Barriers for electrons failed the same check (1.6 eV off, no better than no change), and oxynitrides, the interface's own dipole and the other properties are unchecked.", "properties": {"barrier for holes": {"bar": "missed, with an error in a change of 0.63 eV, where 0.5 was allowed and predicting no change gives 1.03", "least_change_taken_as_resolved": "0.65 eV"}}, "failed": {"barrier for electrons": "an error in a change of 1.63 eV, against a bar of 0.50 and 1.60 for predicting no change"}}, "known_limit": "Against 12 measured cases on GaN and SiC, ten of this method's conduction edges were within about 0.8 eV, as often high as low. MgO's was about 3 eV too low, and that of an oxide of Al and Ti 1.5 eV too high. So a change in the barrier for electrons between insulators was no better than predicting none.", "caveats": ["By our own rule, a cell is partly crystallised if its cations' strongest Bragg peak is over half a perfect crystal's. Glassy ones have 0.15 to 0.4 of it, and some lie between.", "The hybrid's gaps of these glasses can miss those of real films by about 2 eV either way. Silica's is 9.9 eV against a measured 8.9 (Afanas'ev and Stesmans, 2000), and MgO's barriers on GaN are 2.3 eV for holes and 0.1 for electrons, against a measured 1.2 and 2.8 (Supardan and colleagues, 2019)."], "quench_ps": 13.8, "partly_crystallised": false, "strongest_bragg_peak_of_the_cations": 0.217, "barriers_ev": {"electrons": -1.254, "holes": 3.387}, "r2scan_gap_at_one_k_point_ev": 0.101, "largest_force_left_ev_angstrom": 0.134, "structure_from_learned_potential": {"lattice_angstrom": [[9.228, 5.328, 0.0], [-9.228, 5.328, 0.0], [0.0, 0.0, 56.336]], "sites_fractional": [["Si", 0.9999, 0.5028, 0.4871], ["Si", 0.1667, 0.8338, 0.4793], ["Si", 0.005, 0.0068, 0.487], ["Si", 0.1699, 0.3432, 0.4873], ["Si", 0.3408, 0.6721, 0.4872], ["Si", 0.3309, 0.1697, 0.486], ["Si", 0.5021, 0.4985, 0.4869], ["Si", 0.6724, 0.8402, 0.4877], ["Si", 0.5005, 0.0027, 0.4871], ["Si", 0.6702, 0.3325, 0.4869], ["Si", 0.8315, 0.6646, 0.4872], ["Si", 0.8403, 0.1722, 0.4877], ["C", 0.1703, 0.6679, 0.4752], ["C", 0.3337, 0.0025, 0.4748], ["C", 0.1676, 0.1729, 0.4751], ["C", 0.3382, 0.5049, 0.4753], ["C", 0.5044, 0.8382, 0.4757], ["C", 0.5018, 0.3324, 0.4753], ["C", 0.668, 0.6697, 0.476], ["C", 0.8376, 0.0033, 0.4756], ["C", 0.6686, 0.1663, 0.4756], ["C", 0.8342, 0.5016, 0.4752], ["C", 0.9993, 0.8346, 0.4754], ["C", 0.0027, 0.3391, 0.4753], ["Si", 0.1672, 0.6656, 0.4412], ["Si", 0.3344, 0.0013, 0.441], ["Si", 0.1665, 0.1686, 0.4419], ["Si", 0.3344, 0.5008, 0.4421], ["Si", 0.5017, 0.8342, 0.4422], ["Si", 0.5004, 0.3336, 0.442], ["Si", 0.6663, 0.667, 0.4423], ["Si", 0.8338, 0.0009, 0.4422], ["Si", 0.6675, 0.1665, 0.4422], ["Si", 0.8328, 0.4995, 0.442], ["Si", 0.9986, 0.8334, 0.4413], ["Si", 0.9999, 0.3338, 0.4421], ["C", 0.1667, 0.5, 0.4307], ["C", 0.3333, 0.8333, 0.4307], ["C", 0.1667, 1.0, 0.4307], ["C", 0.3333, 0.3333, 0.4307], ["C", 0.5, 0.6667, 0.4307], ["C", 0.5, 0.1667, 0.4307], ["C", 0.6667, 0.5, 0.4307], ["C", 0.8333, 0.8333, 0.4307], ["C", 0.6667, 1.0, 0.4307], ["C", 0.8333, 0.3333, 0.4307], ["C", 0.0, 0.6667, 0.4307], ["C", 0.0, 0.1667, 0.4307], ["Si", 0.1667, 0.5, 0.3971], ["Si", 0.3333, 0.8333, 0.3971], ["Si", 0.1667, 1.0, 0.3971], ["Si", 0.3333, 0.3333, 0.3971], ["Si", 0.5, 0.6667, 0.3971], ["Si", 0.5, 0.1667, 0.3971], ["Si", 0.6667, 0.5, 0.3971], ["Si", 0.8333, 0.8333, 0.3971], ["Si", 0.6667, 1.0, 0.3971], ["Si", 0.8333, 0.3333, 0.3971], ["Si", 0.0, 0.6667, 0.3971], ["Si", 0.0, 0.1667, 0.3971], ["C", 0.1667, 0.6667, 0.3859], ["C", 0.3333, 0.0, 0.3859], ["C", 0.1667, 0.1667, 0.3859], ["C", 0.3333, 0.5, 0.3859], ["C", 0.5, 0.8333, 0.3859], ["C", 0.5, 0.3333, 0.3859], ["C", 0.6667, 0.6667, 0.3859], ["C", 0.8333, 0.0, 0.3859], ["C", 0.6667, 0.1667, 0.3859], ["C", 0.8333, 0.5, 0.3859], ["C", 0.0, 0.8333, 0.3859], ["C", 0.0, 0.3333, 0.3859], ["Si", 0.1667, 0.6667, 0.3524], ["Si", 0.3333, 0.0, 0.3524], ["Si", 0.1667, 0.1667, 0.3524], ["Si", 0.3333, 0.5, 0.3524], ["Si", 0.5, 0.8333, 0.3524], ["Si", 0.5, 0.3333, 0.3524], ["Si", 0.6667, 0.6667, 0.3524], ["Si", 0.8333, 0.0, 0.3524], ["Si", 0.6667, 0.1667, 0.3524], ["Si", 0.8333, 0.5, 0.3524], ["Si", 0.0, 0.8333, 0.3524], ["Si", 0.0, 0.3333, 0.3524], ["C", 1.0, 0.5, 0.3413], ["C", 0.1667, 0.8333, 0.3413], ["C", 0.0, 0.0, 0.3413], ["C", 0.1667, 0.3333, 0.3413], ["C", 0.3333, 0.6667, 0.3413], ["C", 0.3333, 0.1667, 0.3413], ["C", 0.5, 0.5, 0.3413], ["C", 0.6667, 0.8333, 0.3413], ["C", 0.5, 1.0, 0.3413], ["C", 0.6667, 0.3333, 0.3413], ["C", 0.8333, 0.6667, 0.3413], ["C", 0.8333, 0.1667, 0.3413], ["Si", 1.0, 0.5, 0.3077], ["Si", 0.1667, 0.8333, 0.3077], ["Si", 0.0, 0.0, 0.3077], ["Si", 0.1667, 0.3333, 0.3077], ["Si", 0.3333, 0.6667, 0.3077], ["Si", 0.3333, 0.1667, 0.3077], ["Si", 0.5, 0.5, 0.3077], ["Si", 0.6667, 0.8333, 0.3077], ["Si", 0.5, 1.0, 0.3077], ["Si", 0.6667, 0.3333, 0.3077], ["Si", 0.8333, 0.6667, 0.3077], ["Si", 0.8333, 0.1667, 0.3077], ["C", 0.1667, 0.6667, 0.2965], ["C", 0.3333, 0.0, 0.2965], ["C", 0.1667, 0.1667, 0.2965], ["C", 0.3333, 0.5, 0.2965], ["C", 0.5, 0.8333, 0.2965], ["C", 0.5, 0.3333, 0.2965], ["C", 0.6667, 0.6667, 0.2965], ["C", 0.8333, 0.0, 0.2965], ["C", 0.6667, 0.1667, 0.2965], ["C", 0.8333, 0.5, 0.2965], ["C", 0.0, 0.8333, 0.2965], ["C", 0.0, 0.3333, 0.2965], ["H", 0.1667, 0.6667, 0.2775], ["H", 0.3333, 0.0, 0.2775], ["H", 0.1667, 0.1667, 0.2775], ["H", 0.3333, 0.5, 0.2775], ["H", 0.5, 0.8333, 0.2775], ["H", 0.5, 0.3333, 0.2775], ["H", 0.6667, 0.6667, 0.2775], ["H", 0.8333, 0.0, 0.2775], ["H", 0.6667, 0.1667, 0.2775], ["H", 0.8333, 0.5, 0.2775], ["H", 0.0, 0.8333, 0.2775], ["H", 0.0, 0.3333, 0.2775], ["Si", 0.0005, 0.4984, 0.9985], ["Si", 0.165, 0.8319, 0.9982], ["Si", 0.9981, 0.9983, 0.0001], ["Si", 0.1681, 0.3377, 0.0009], ["Si", 0.3379, 0.6698, 0.9985], ["Si", 0.33, 0.1693, 0.9992], ["Si", 0.5031, 0.5007, 1.0], ["Si", 0.6742, 0.8331, 0.9999], ["Si", 0.4996, 0.0035, 0.9987], ["Si", 0.6653, 0.3327, 0.0018], ["Si", 0.8319, 0.6636, 0.0018], ["Si", 0.8339, 0.1654, 0.9984], ["C", 0.168, 0.6664, 0.0098], ["C", 0.3314, 0.0003, 0.0101], ["C", 0.1649, 0.1673, 0.0113], ["C", 0.3386, 0.5044, 0.0109], ["C", 0.5037, 0.8367, 0.01], ["C", 0.4984, 0.333, 0.0115], ["C", 0.6669, 0.6651, 0.0121], ["C", 0.8344, 0.0015, 0.0114], ["C", 0.6666, 0.1664, 0.0107], ["C", 0.8349, 0.4985, 0.0117], ["C", 0.9996, 0.8311, 0.011], ["C", 0.9985, 0.3333, 0.0111], ["Si", 0.167, 0.6666, 0.0438], ["Si", 0.3328, 0.9998, 0.044], ["Si", 0.1661, 0.1666, 0.0445], ["Si", 0.3347, 0.5013, 0.0444], ["Si", 0.5005, 0.8341, 0.0439], ["Si", 0.4992, 0.3331, 0.0448], ["Si", 0.6663, 0.6664, 0.045], ["Si", 0.8337, 0.0008, 0.0445], ["Si", 0.6666, 0.1661, 0.0444], ["Si", 0.8342, 0.4997, 0.0449], ["Si", 0.0003, 0.8331, 0.0446], ["Si", 0.9992, 0.3331, 0.0443], ["C", 0.1667, 0.5, 0.0558], ["C", 0.3333, 0.8333, 0.0558], ["C", 0.1667, 1.0, 0.0558], ["C", 0.3333, 0.3333, 0.0558], ["C", 0.5, 0.6667, 0.0558], ["C", 0.5, 0.1667, 0.0558], ["C", 0.6667, 0.5, 0.0558], ["C", 0.8333, 0.8333, 0.0558], ["C", 0.6667, 1.0, 0.0558], ["C", 0.8333, 0.3333, 0.0558], ["C", 0.0, 0.6667, 0.0558], ["C", 0.0, 0.1667, 0.0558], ["Si", 0.1667, 0.5, 0.0894], ["Si", 0.3333, 0.8333, 0.0894], ["Si", 0.1667, 1.0, 0.0894], ["Si", 0.3333, 0.3333, 0.0894], ["Si", 0.5, 0.6667, 0.0894], ["Si", 0.5, 0.1667, 0.0894], ["Si", 0.6667, 0.5, 0.0894], ["Si", 0.8333, 0.8333, 0.0894], ["Si", 0.6667, 1.0, 0.0894], ["Si", 0.8333, 0.3333, 0.0894], ["Si", 0.0, 0.6667, 0.0894], ["Si", 0.0, 0.1667, 0.0894], ["C", 0.1667, 0.6667, 0.1006], ["C", 0.3333, 0.0, 0.1006], ["C", 0.1667, 0.1667, 0.1006], ["C", 0.3333, 0.5, 0.1006], ["C", 0.5, 0.8333, 0.1006], ["C", 0.5, 0.3333, 0.1006], ["C", 0.6667, 0.6667, 0.1006], ["C", 0.8333, 0.0, 0.1006], ["C", 0.6667, 0.1667, 0.1006], ["C", 0.8333, 0.5, 0.1006], ["C", 0.0, 0.8333, 0.1006], ["C", 0.0, 0.3333, 0.1006], ["Si", 0.1667, 0.6667, 0.1341], ["Si", 0.3333, 0.0, 0.1341], ["Si", 0.1667, 0.1667, 0.1341], ["Si", 0.3333, 0.5, 0.1341], ["Si", 0.5, 0.8333, 0.1341], ["Si", 0.5, 0.3333, 0.1341], ["Si", 0.6667, 0.6667, 0.1341], ["Si", 0.8333, 0.0, 0.1341], ["Si", 0.6667, 0.1667, 0.1341], ["Si", 0.8333, 0.5, 0.1341], ["Si", 0.0, 0.8333, 0.1341], ["Si", 0.0, 0.3333, 0.1341], ["C", 1.0, 0.5, 0.1452], ["C", 0.1667, 0.8333, 0.1452], ["C", 0.0, 0.0, 0.1452], ["C", 0.1667, 0.3333, 0.1452], ["C", 0.3333, 0.6667, 0.1452], ["C", 0.3333, 0.1667, 0.1452], ["C", 0.5, 0.5, 0.1452], ["C", 0.6667, 0.8333, 0.1452], ["C", 0.5, 1.0, 0.1452], ["C", 0.6667, 0.3333, 0.1452], ["C", 0.8333, 0.6667, 0.1452], ["C", 0.8333, 0.1667, 0.1452], ["Si", 1.0, 0.5, 0.1788], ["Si", 0.1667, 0.8333, 0.1788], ["Si", 0.0, 0.0, 0.1788], ["Si", 0.1667, 0.3333, 0.1788], ["Si", 0.3333, 0.6667, 0.1788], ["Si", 0.3333, 0.1667, 0.1788], ["Si", 0.5, 0.5, 0.1788], ["Si", 0.6667, 0.8333, 0.1788], ["Si", 0.5, 1.0, 0.1788], ["Si", 0.6667, 0.3333, 0.1788], ["Si", 0.8333, 0.6667, 0.1788], ["Si", 0.8333, 0.1667, 0.1788], ["C", 0.1667, 0.6667, 0.19], ["C", 0.3333, 0.0, 0.19], ["C", 0.1667, 0.1667, 0.19], ["C", 0.3333, 0.5, 0.19], ["C", 0.5, 0.8333, 0.19], ["C", 0.5, 0.3333, 0.19], ["C", 0.6667, 0.6667, 0.19], ["C", 0.8333, 0.0, 0.19], ["C", 0.6667, 0.1667, 0.19], ["C", 0.8333, 0.5, 0.19], ["C", 0.0, 0.8333, 0.19], ["C", 0.0, 0.3333, 0.19], ["H", 0.1667, 0.6667, 0.209], ["H", 0.3333, 0.0, 0.209], ["H", 0.1667, 0.1667, 0.209], ["H", 0.3333, 0.5, 0.209], ["H", 0.5, 0.8333, 0.209], ["H", 0.5, 0.3333, 0.209], ["H", 0.6667, 0.6667, 0.209], ["H", 0.8333, 0.0, 0.209], ["H", 0.6667, 0.1667, 0.209], ["H", 0.8333, 0.5, 0.209], ["H", 0.0, 0.8333, 0.209], ["H", 0.0, 0.3333, 0.209], ["Ca", 0.4439, 0.4545, 0.6859], ["O", 0.6782, 0.3323, 0.5156], ["O", 0.7551, 0.3627, 0.6496], ["Ca", 0.6211, 0.1189, 0.7323], ["O", 0.689, 0.9374, 0.7167], ["Ca", 0.2634, 0.8184, 0.6325], ["Ca", 0.1685, 0.4609, 0.6986], ["O", 0.3505, 0.6557, 0.7205], ["Ca", 0.1337, 0.1705, 0.8961], ["O", 0.054, 0.839, 0.5585], ["Si", 0.6719, 0.4972, 0.9599], ["O", 0.4371, 0.2711, 0.819], ["Ca", 0.1771, 0.5, 0.9469], ["O", 0.6437, 0.5969, 0.7114], ["Ca", 0.1727, 0.534, 0.5405], ["O", 0.9948, 0.4937, 0.9693], ["Ca", 0.4341, 0.2871, 0.7793], ["O", 0.6048, 0.6261, 0.6618], ["Ca", 0.4363, 0.655, 0.6425], ["Si", 0.1127, 0.7525, 0.5754], ["Ca", 0.502, 0.1418, 0.5864], ["O", 0.0138, 0.5756, 0.5711], ["O", 0.2611, 0.8933, 0.7095], ["O", 0.4082, 0.08, 0.625], ["O", 0.8341, 0.667, 0.5158], ["O", 0.3477, 0.6762, 0.9693], ["O", 0.4619, 0.8702, 0.6564], ["Ca", 0.5571, 0.6966, 0.7369], ["O", 0.5037, 0.4864, 0.5157], ["O", 0.3242, 0.1792, 0.9706], ["O", 0.7858, 0.3471, 0.7299], ["Si", 0.7365, 0.7457, 0.5977], ["O", 0.3443, 0.6787, 0.5158], ["Ca", 0.1283, 0.196, 0.6664], ["Ca", 0.1537, 0.1928, 0.5394], ["Ca", 0.4598, 0.2926, 0.8551], ["O", 0.9462, 0.3321, 0.6116], ["O", 0.4902, 0.4939, 0.7583], ["O", 0.5295, 0.5002, 0.9704], ["Ca", 0.9709, 0.8198, 0.9473], ["O", 0.0164, 0.0041, 0.5155], ["Ca", 0.6672, 0.042, 0.5375], ["O", 0.258, 0.4574, 0.6631], ["O", 0.2408, 0.224, 0.8607], ["O", 0.1757, 0.3609, 0.5157], ["Ca", 0.7356, 0.7938, 0.6876], ["Ca", 0.0539, 0.7709, 0.6894], ["O", 0.0566, 0.698, 0.6533], ["Ca", 0.6365, 0.4767, 0.6404], ["Ca", 0.5117, 0.4746, 0.5852], ["Ca", 0.8392, 0.5038, 0.5402], ["Si", 0.959, 0.449, 0.7341], ["O", 0.4267, 0.3306, 0.6163], ["Ca", 0.7992, 0.3435, 0.688], ["Ca", 0.6483, 0.4532, 0.7389], ["O", 0.6216, 0.0183, 0.5777], ["O", 0.4969, 0.0092, 0.9694], ["Ca", 0.8199, 0.3269, 0.9478], ["Ca", 0.2084, 0.7292, 0.7372], ["O", 0.2671, 0.6314, 0.6154], ["Ca", 0.126, 0.0359, 0.5889], ["Ca", 0.8476, 0.1096, 0.595], ["O", 0.1564, 0.8318, 0.9691], ["Ca", 0.2444, 0.3597, 0.7488], ["Ca", 0.4559, 0.8727, 0.6953], ["Ca", 0.5424, 0.8529, 0.9529], ["O", 0.3952, 0.2416, 0.6611], ["O", 0.5783, 0.7016, 0.6086], ["Ca", 0.5106, 0.6548, 0.5372], ["O", 0.5712, 0.1352, 0.6944], ["O", 0.1698, 0.0989, 0.6307], ["O", 0.114, 0.8135, 0.602], ["O", 0.6778, 0.8491, 0.5171], ["Ca", 0.2102, 0.2158, 0.82], ["O", 0.0092, 0.5222, 0.5155], ["Ca", 0.5723, 0.1185, 0.6544], ["O", 0.6878, 0.8231, 0.9716], ["O", 0.6534, 0.3727, 0.5717], ["Ca", 0.1636, 0.4162, 0.5952], ["O", 0.8132, 0.6404, 0.9724], ["O", 0.9718, 0.9325, 0.678], ["O", 0.1399, 0.0151, 0.9235], ["O", 0.7769, 0.6295, 0.6103], ["O", 0.2735, 0.7974, 0.565], ["O", 0.6981, 0.7093, 0.5691], ["O", 0.3181, 0.156, 0.5145], ["O", 0.0073, 0.5615, 0.7554], ["Ca", 0.3551, 0.1327, 0.7081], ["Si", 0.3466, 0.1876, 0.6335], ["Ca", 0.0275, 0.4553, 0.6461], ["Ca", 0.8438, 0.4613, 0.5995], ["O", 0.665, 0.3504, 0.9723], ["O", 0.1061, 0.316, 0.9205], ["O", 0.4805, 0.0016, 0.5157], ["O", 0.7143, 0.4914, 0.9333], ["O", 0.959, 0.2668, 0.6802], ["Ca", 0.8662, 0.8389, 0.5399], ["Ca", 0.2717, 0.9525, 0.536], ["Ca", 0.9739, 0.8355, 0.6354], ["O", 0.4821, 0.2093, 0.7431], ["O", 0.9927, 0.9869, 0.9716], ["O", 0.3508, 0.5321, 0.5671], ["O", 0.327, 0.1371, 0.5635], ["O", 0.1773, 0.3563, 0.9727], ["O", 0.8498, 0.1755, 0.516], ["Ca", 0.4992, 0.3046, 0.5373], ["O", 0.0292, 0.3423, 0.7334], ["O", 0.0537, 0.1885, 0.5749], ["Ca", 0.4342, 0.7614, 0.5867], ["O", 0.2099, 0.2362, 0.7814], ["Ca", 0.3182, 0.0178, 0.948], ["Ca", 0.9395, 0.125, 0.7106], ["Ca", 0.125, 0.1765, 0.95], ["O", 0.2276, 0.2675, 0.7069], ["O", 0.8272, 0.1653, 0.9697], ["O", 0.8691, 0.9073, 0.6035], ["O", 0.0155, 0.5513, 0.7091]]}, "structure_after_r2scan": {"lattice_angstrom": [[9.228, 5.328, 0.0], [-9.228, 5.328, 0.0], [0.0, 0.0, 56.336]], "sites_fractional": [["Si", 0.9979, 0.5006, 0.4863], ["Si", 0.1645, 0.831, 0.4788], ["Si", 0.0019, 0.0023, 0.4872], ["Si", 0.1675, 0.3385, 0.4868], ["Si", 0.338, 0.6694, 0.4871], ["Si", 0.3275, 0.1658, 0.486], ["Si", 0.4997, 0.4955, 0.487], ["Si", 0.6691, 0.8365, 0.4878], ["Si", 0.4975, 0.0002, 0.4873], ["Si", 0.6682, 0.3301, 0.4866], ["Si", 0.8296, 0.6625, 0.4868], ["Si", 0.8383, 0.1695, 0.4879], ["C", 0.1685, 0.6658, 0.4751], ["C", 0.3317, 0.0, 0.4749], ["C", 0.1646, 0.1689, 0.4752], ["C", 0.336, 0.5021, 0.4755], ["C", 0.502, 0.836, 0.476], ["C", 0.4993, 0.3296, 0.4755], ["C", 0.6654, 0.6669, 0.4761], ["C", 0.8352, 0.0004, 0.476], ["C", 0.6668, 0.1639, 0.4758], ["C", 0.832, 0.4994, 0.4751], ["C", 0.9973, 0.8321, 0.4754], ["C", 0.0007, 0.3361, 0.4753], ["Si", 0.1671, 0.6655, 0.441], ["Si", 0.334, 0.0007, 0.4409], ["Si", 0.1659, 0.1678, 0.4419], ["Si", 0.3343, 0.5005, 0.4421], ["Si", 0.5014, 0.8339, 0.4422], ["Si", 0.4998, 0.333, 0.442], ["Si", 0.6658, 0.6664, 0.4423], ["Si", 0.8336, 0.0005, 0.4424], ["Si", 0.6672, 0.1657, 0.4423], ["Si", 0.8323, 0.499, 0.4418], ["Si", 0.9985, 0.8331, 0.4411], ["Si", 0.9994, 0.3332, 0.4421], ["C", 0.1667, 0.5, 0.4307], ["C", 0.3333, 0.8333, 0.4307], ["C", 0.1667, 1.0, 0.4307], ["C", 0.3333, 0.3333, 0.4307], ["C", 0.5, 0.6667, 0.4307], ["C", 0.5, 0.1667, 0.4307], ["C", 0.6667, 0.5, 0.4307], ["C", 0.8333, 0.8333, 0.4307], ["C", 0.6667, 1.0, 0.4307], ["C", 0.8333, 0.3333, 0.4307], ["C", 0.0, 0.6667, 0.4307], ["C", 0.0, 0.1667, 0.4307], ["Si", 0.1667, 0.5, 0.3971], ["Si", 0.3333, 0.8333, 0.3971], ["Si", 0.1667, 1.0, 0.3971], ["Si", 0.3333, 0.3333, 0.3971], ["Si", 0.5, 0.6667, 0.3971], ["Si", 0.5, 0.1667, 0.3971], ["Si", 0.6667, 0.5, 0.3971], ["Si", 0.8333, 0.8333, 0.3971], ["Si", 0.6667, 1.0, 0.3971], ["Si", 0.8333, 0.3333, 0.3971], ["Si", 0.0, 0.6667, 0.3971], ["Si", 0.0, 0.1667, 0.3971], ["C", 0.1667, 0.6667, 0.3859], ["C", 0.3333, 0.0, 0.3859], ["C", 0.1667, 0.1667, 0.3859], ["C", 0.3333, 0.5, 0.3859], ["C", 0.5, 0.8333, 0.3859], ["C", 0.5, 0.3333, 0.3859], ["C", 0.6667, 0.6667, 0.3859], ["C", 0.8333, 0.0, 0.3859], ["C", 0.6667, 0.1667, 0.3859], ["C", 0.8333, 0.5, 0.3859], ["C", 0.0, 0.8333, 0.3859], ["C", 0.0, 0.3333, 0.3859], ["Si", 0.1667, 0.6667, 0.3524], ["Si", 0.3333, 0.0, 0.3524], ["Si", 0.1667, 0.1667, 0.3524], ["Si", 0.3333, 0.5, 0.3524], ["Si", 0.5, 0.8333, 0.3524], ["Si", 0.5, 0.3333, 0.3524], ["Si", 0.6667, 0.6667, 0.3524], ["Si", 0.8333, 0.0, 0.3524], ["Si", 0.6667, 0.1667, 0.3524], ["Si", 0.8333, 0.5, 0.3524], ["Si", 0.0, 0.8333, 0.3524], ["Si", 0.0, 0.3333, 0.3524], ["C", 1.0, 0.5, 0.3413], ["C", 0.1667, 0.8333, 0.3413], ["C", 0.0, 0.0, 0.3413], ["C", 0.1667, 0.3333, 0.3413], ["C", 0.3333, 0.6667, 0.3413], ["C", 0.3333, 0.1667, 0.3413], ["C", 0.5, 0.5, 0.3413], ["C", 0.6667, 0.8333, 0.3413], ["C", 0.5, 1.0, 0.3413], ["C", 0.6667, 0.3333, 0.3413], ["C", 0.8333, 0.6667, 0.3413], ["C", 0.8333, 0.1667, 0.3413], ["Si", 1.0, 0.5, 0.3077], ["Si", 0.1667, 0.8333, 0.3077], ["Si", 0.0, 0.0, 0.3077], ["Si", 0.1667, 0.3333, 0.3077], ["Si", 0.3333, 0.6667, 0.3077], ["Si", 0.3333, 0.1667, 0.3077], ["Si", 0.5, 0.5, 0.3077], ["Si", 0.6667, 0.8333, 0.3077], ["Si", 0.5, 1.0, 0.3077], ["Si", 0.6667, 0.3333, 0.3077], ["Si", 0.8333, 0.6667, 0.3077], ["Si", 0.8333, 0.1667, 0.3077], ["C", 0.1667, 0.6667, 0.2965], ["C", 0.3333, 0.0, 0.2965], ["C", 0.1667, 0.1667, 0.2965], ["C", 0.3333, 0.5, 0.2965], ["C", 0.5, 0.8333, 0.2965], ["C", 0.5, 0.3333, 0.2965], ["C", 0.6667, 0.6667, 0.2965], ["C", 0.8333, 0.0, 0.2965], ["C", 0.6667, 0.1667, 0.2965], ["C", 0.8333, 0.5, 0.2965], ["C", 0.0, 0.8333, 0.2965], ["C", 0.0, 0.3333, 0.2965], ["H", 0.1667, 0.6667, 0.2775], ["H", 0.3333, 0.0, 0.2775], ["H", 0.1667, 0.1667, 0.2775], ["H", 0.3333, 0.5, 0.2775], ["H", 0.5, 0.8333, 0.2775], ["H", 0.5, 0.3333, 0.2775], ["H", 0.6667, 0.6667, 0.2775], ["H", 0.8333, 0.0, 0.2775], ["H", 0.6667, 0.1667, 0.2775], ["H", 0.8333, 0.5, 0.2775], ["H", 0.0, 0.8333, 0.2775], ["H", 0.0, 0.3333, 0.2775], ["Si", 0.9985, 0.4976, 0.9992], ["Si", 0.1634, 0.8308, 0.9984], ["Si", 0.0, 0.996, 0.0012], ["Si", 0.167, 0.3331, 0.0001], ["Si", 0.3351, 0.6674, 0.9988], ["Si", 0.3327, 0.172, 0.0002], ["Si", 0.5027, 0.4999, 0.0], ["Si", 0.6748, 0.8341, 0.9995], ["Si", 0.4963, 0.004, 0.9984], ["Si", 0.6652, 0.3335, 0.0017], ["Si", 0.8306, 0.6626, 0.0022], ["Si", 0.8323, 0.1647, 0.9992], ["C", 0.1669, 0.6656, 0.01], ["C", 0.3297, 0.9995, 0.0103], ["C", 0.165, 0.1664, 0.0117], ["C", 0.3357, 0.5011, 0.0104], ["C", 0.5025, 0.8363, 0.0094], ["C", 0.5006, 0.3347, 0.012], ["C", 0.666, 0.666, 0.0119], ["C", 0.8348, 0.001, 0.0114], ["C", 0.6652, 0.1659, 0.0104], ["C", 0.8339, 0.4979, 0.0119], ["C", 0.9987, 0.8285, 0.0116], ["C", 0.9988, 0.3322, 0.0109], ["Si", 0.1668, 0.6666, 0.044], ["Si", 0.3325, 0.9996, 0.0441], ["Si", 0.1661, 0.1668, 0.0447], ["Si", 0.3341, 0.5005, 0.0443], ["Si", 0.5005, 0.8342, 0.0438], ["Si", 0.4998, 0.3336, 0.045], ["Si", 0.6662, 0.6666, 0.045], ["Si", 0.8337, 0.0006, 0.0446], ["Si", 0.6663, 0.1662, 0.0444], ["Si", 0.834, 0.4995, 0.045], ["Si", 0.0002, 0.8324, 0.0448], ["Si", 0.9997, 0.333, 0.0443], ["C", 0.1667, 0.5, 0.0558], ["C", 0.3333, 0.8333, 0.0558], ["C", 0.1667, 1.0, 0.0558], ["C", 0.3333, 0.3333, 0.0558], ["C", 0.5, 0.6667, 0.0558], ["C", 0.5, 0.1667, 0.0558], ["C", 0.6667, 0.5, 0.0558], ["C", 0.8333, 0.8333, 0.0558], ["C", 0.6667, 1.0, 0.0558], ["C", 0.8333, 0.3333, 0.0558], ["C", 0.0, 0.6667, 0.0558], ["C", 0.0, 0.1667, 0.0558], ["Si", 0.1667, 0.5, 0.0894], ["Si", 0.3333, 0.8333, 0.0894], ["Si", 0.1667, 1.0, 0.0894], ["Si", 0.3333, 0.3333, 0.0894], ["Si", 0.5, 0.6667, 0.0894], ["Si", 0.5, 0.1667, 0.0894], ["Si", 0.6667, 0.5, 0.0894], ["Si", 0.8333, 0.8333, 0.0894], ["Si", 0.6667, 1.0, 0.0894], ["Si", 0.8333, 0.3333, 0.0894], ["Si", 0.0, 0.6667, 0.0894], ["Si", 0.0, 0.1667, 0.0894], ["C", 0.1667, 0.6667, 0.1006], ["C", 0.3333, 0.0, 0.1006], ["C", 0.1667, 0.1667, 0.1006], ["C", 0.3333, 0.5, 0.1006], ["C", 0.5, 0.8333, 0.1006], ["C", 0.5, 0.3333, 0.1006], ["C", 0.6667, 0.6667, 0.1006], ["C", 0.8333, 0.0, 0.1006], ["C", 0.6667, 0.1667, 0.1006], ["C", 0.8333, 0.5, 0.1006], ["C", 0.0, 0.8333, 0.1006], ["C", 0.0, 0.3333, 0.1006], ["Si", 0.1667, 0.6667, 0.1341], ["Si", 0.3333, 0.0, 0.1341], ["Si", 0.1667, 0.1667, 0.1341], ["Si", 0.3333, 0.5, 0.1341], ["Si", 0.5, 0.8333, 0.1341], ["Si", 0.5, 0.3333, 0.1341], ["Si", 0.6667, 0.6667, 0.1341], ["Si", 0.8333, 0.0, 0.1341], ["Si", 0.6667, 0.1667, 0.1341], ["Si", 0.8333, 0.5, 0.1341], ["Si", 0.0, 0.8333, 0.1341], ["Si", 0.0, 0.3333, 0.1341], ["C", 1.0, 0.5, 0.1452], ["C", 0.1667, 0.8333, 0.1452], ["C", 0.0, 0.0, 0.1452], ["C", 0.1667, 0.3333, 0.1452], ["C", 0.3333, 0.6667, 0.1452], ["C", 0.3333, 0.1667, 0.1452], ["C", 0.5, 0.5, 0.1452], ["C", 0.6667, 0.8333, 0.1452], ["C", 0.5, 1.0, 0.1452], ["C", 0.6667, 0.3333, 0.1452], ["C", 0.8333, 0.6667, 0.1452], ["C", 0.8333, 0.1667, 0.1452], ["Si", 1.0, 0.5, 0.1788], ["Si", 0.1667, 0.8333, 0.1788], ["Si", 0.0, 0.0, 0.1788], ["Si", 0.1667, 0.3333, 0.1788], ["Si", 0.3333, 0.6667, 0.1788], ["Si", 0.3333, 0.1667, 0.1788], ["Si", 0.5, 0.5, 0.1788], ["Si", 0.6667, 0.8333, 0.1788], ["Si", 0.5, 1.0, 0.1788], ["Si", 0.6667, 0.3333, 0.1788], ["Si", 0.8333, 0.6667, 0.1788], ["Si", 0.8333, 0.1667, 0.1788], ["C", 0.1667, 0.6667, 0.19], ["C", 0.3333, 0.0, 0.19], ["C", 0.1667, 0.1667, 0.19], ["C", 0.3333, 0.5, 0.19], ["C", 0.5, 0.8333, 0.19], ["C", 0.5, 0.3333, 0.19], ["C", 0.6667, 0.6667, 0.19], ["C", 0.8333, 0.0, 0.19], ["C", 0.6667, 0.1667, 0.19], ["C", 0.8333, 0.5, 0.19], ["C", 0.0, 0.8333, 0.19], ["C", 0.0, 0.3333, 0.19], ["H", 0.1667, 0.6667, 0.209], ["H", 0.3333, 0.0, 0.209], ["H", 0.1667, 0.1667, 0.209], ["H", 0.3333, 0.5, 0.209], ["H", 0.5, 0.8333, 0.209], ["H", 0.5, 0.3333, 0.209], ["H", 0.6667, 0.6667, 0.209], ["H", 0.8333, 0.0, 0.209], ["H", 0.6667, 0.1667, 0.209], ["H", 0.8333, 0.5, 0.209], ["H", 0.0, 0.8333, 0.209], ["H", 0.0, 0.3333, 0.209], ["Ca", 0.4057, 0.3911, 0.6861], ["O", 0.6758, 0.3288, 0.5154], ["O", 0.7173, 0.3128, 0.6574], ["Ca", 0.5813, 0.0612, 0.7373], ["O", 0.6244, 0.863, 0.7198], ["Ca", 0.23, 0.7745, 0.6336], ["Ca", 0.127, 0.3973, 0.7008], ["O", 0.294, 0.5936, 0.7239], ["Ca", 0.0864, 0.1812, 0.8995], ["O", 0.0394, 0.8185, 0.5588], ["Si", 0.6705, 0.4976, 0.96], ["O", 0.3347, 0.1813, 0.8217], ["Ca", 0.1665, 0.4957, 0.949], ["O", 0.5814, 0.5257, 0.7149], ["Ca", 0.164, 0.5152, 0.5382], ["O", 0.9908, 0.4905, 0.97], ["Ca", 0.3366, 0.2025, 0.782], ["O", 0.5681, 0.571, 0.6635], ["Ca", 0.4048, 0.6109, 0.6437], ["Si", 0.1046, 0.7395, 0.576], ["Ca", 0.4799, 0.11, 0.5858], ["O", 0.0213, 0.562, 0.5703], ["O", 0.2056, 0.8293, 0.711], ["O", 0.383, 0.0361, 0.625], ["O", 0.8318, 0.6642, 0.5156], ["O", 0.3403, 0.6694, 0.9695], ["O", 0.4203, 0.8225, 0.6596], ["Ca", 0.4969, 0.6289, 0.7397], ["O", 0.5004, 0.4819, 0.516], ["O", 0.3375, 0.1932, 0.9721], ["O", 0.7409, 0.3012, 0.7397], ["Si", 0.7117, 0.7155, 0.5985], ["O", 0.338, 0.6739, 0.516], ["Ca", 0.1022, 0.1637, 0.665], ["Ca", 0.1448, 0.1825, 0.5394], ["Ca", 0.3725, 0.2152, 0.8575], ["O", 0.9094, 0.3124, 0.6115], ["O", 0.4123, 0.4218, 0.762], ["O", 0.5302, 0.5028, 0.9705], ["Ca", 0.9623, 0.8138, 0.9481], ["O", 0.0103, 0.9934, 0.516], ["Ca", 0.663, 0.0354, 0.537], ["O", 0.229, 0.4142, 0.6654], ["O", 0.1775, 0.2076, 0.863], ["O", 0.1725, 0.3504, 0.5155], ["Ca", 0.683, 0.7291, 0.6914], ["Ca", 0.0019, 0.7118, 0.6904], ["O", 0.0146, 0.6498, 0.6538], ["Ca", 0.6171, 0.4352, 0.6417], ["Ca", 0.4783, 0.4381, 0.5852], ["Ca", 0.8372, 0.5, 0.5382], ["Si", 0.916, 0.377, 0.7386], ["O", 0.4109, 0.2922, 0.617], ["Ca", 0.76, 0.2759, 0.694], ["Ca", 0.5676, 0.3725, 0.7427], ["O", 0.6092, 0.9952, 0.5773], ["O", 0.4881, 0.0104, 0.969], ["Ca", 0.8224, 0.3272, 0.9467], ["Ca", 0.1563, 0.6689, 0.739], ["O", 0.2531, 0.6076, 0.6151], ["Ca", 0.1045, 0.0154, 0.5889], ["Ca", 0.8248, 0.0853, 0.5958], ["O", 0.1529, 0.8298, 0.9692], ["Ca", 0.1628, 0.345, 0.7595], ["Ca", 0.4085, 0.8164, 0.6984], ["Ca", 0.5307, 0.8497, 0.9543], ["O", 0.3702, 0.1926, 0.6611], ["O", 0.5538, 0.669, 0.6097], ["Ca", 0.5008, 0.6457, 0.5373], ["O", 0.526, 0.0815, 0.6999], ["O", 0.1468, 0.0615, 0.6308], ["O", 0.0805, 0.778, 0.6031], ["O", 0.671, 0.8414, 0.5174], ["Ca", 0.1246, 0.171, 0.8242], ["O", 0.0069, 0.5203, 0.5148], ["Ca", 0.5229, 0.0729, 0.6588], ["O", 0.6903, 0.831, 0.9709], ["O", 0.6361, 0.3511, 0.5715], ["Ca", 0.1281, 0.4102, 0.5926], ["O", 0.8119, 0.6394, 0.9727], ["O", 0.9214, 0.8742, 0.684], ["O", 0.0986, 0.0257, 0.9235], ["O", 0.7532, 0.6004, 0.6117], ["O", 0.2752, 0.8123, 0.5689], ["O", 0.6808, 0.6836, 0.5698], ["O", 0.3109, 0.148, 0.5147], ["O", 0.0173, 0.4689, 0.7606], ["Ca", 0.3008, 0.0668, 0.7123], ["Si", 0.3241, 0.1458, 0.6332], ["Ca", 0.9601, 0.3976, 0.6484], ["Ca", 0.8297, 0.4533, 0.5956], ["O", 0.6678, 0.3528, 0.972], ["O", 0.0128, 0.305, 0.9227], ["O", 0.4751, 0.9991, 0.5161], ["O", 0.7091, 0.4978, 0.9329], ["O", 0.9235, 0.2141, 0.68], ["Ca", 0.8533, 0.8286, 0.5398], ["Ca", 0.2609, 0.9439, 0.5357], ["Ca", 0.9449, 0.7942, 0.6342], ["O", 0.4186, 0.129, 0.7481], ["O", 0.9989, 0.9801, 0.9728], ["O", 0.3324, 0.516, 0.5669], ["O", 0.3105, 0.1296, 0.564], ["O", 0.1659, 0.3364, 0.9713], ["O", 0.8475, 0.1725, 0.5164], ["Ca", 0.4939, 0.2952, 0.5364], ["O", 0.9578, 0.2521, 0.7322], ["O", 0.0326, 0.1691, 0.5756], ["Ca", 0.4229, 0.742, 0.5872], ["O", 0.1253, 0.1888, 0.7862], ["Ca", 0.2994, 0.0312, 0.9499], ["Ca", 0.9183, 0.0566, 0.7089], ["Ca", 0.0111, 0.149, 0.9515], ["O", 0.1806, 0.2, 0.7042], ["O", 0.8275, 0.1623, 0.97], ["O", 0.8432, 0.8783, 0.6048], ["O", 0.9645, 0.4888, 0.7149]]}, "definitions": "The barrier for holes is the channel's valence edge less the insulator's, and that for electrons is the insulator's conduction edge less the channel's. By our own rule, the glass's valence edge passes over one filled level for every 20 anions, which in oxides usually puts it 0.2 to 0.7 eV under the highest, and with nitrogen can put it further. Its conduction edge passes over up to as many empty levels that are spread over fewer than ten atoms.", "run_times": ["r²SCAN and HSE06 on the channel's crystal (8 atoms): 8 s on 16 vCPUs (Intel Xeon).", "melt, quench and vibrations of the glass with PET-MAD, 6 runs (111 atoms): 1,901 to 1,991 s each on 4 vCPUs (AMD EPYC).", "r²SCAN relaxation of the glass in the DFT code, 6 runs (111 atoms): 88 to 778 s each on 16 vCPUs (AMD EPYC, Intel Xeon).", "levels of the glass in the DFT code, once with HSE06 and twice with dielectric-dependent PBE0, 6 runs (111 atoms): 280 to 540 s each on 16 vCPUs (AMD EPYC, Intel Xeon).", "melt and quench of the insulator on the channel with PET-MAD, 10 runs (285 atoms): 1,334 to 2,200 s each on 16 vCPUs (AMD EPYC).", "r²SCAN relaxation of the stack in the DFT code, 10 runs (381 atoms): 243 to 805 s each on 16 vCPUs (Intel Xeon)."]}